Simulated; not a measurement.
{"formula": "Pt", "space_group": "Fm-3m", "property": "dilute substitutional solute", "of": {"solute": "Ru"}, "method": {"name": "r²SCAN supercell, relaxed in a fixed cell and corrected for its strain", "program": "dft", "known_error": "In pure non-magnetic metals, plain r²SCAN missed 22 measured heats of solution by 0.13 eV on average and up to 0.5, 32 changes of volume by 0.6 Å³ and up to 3.8, with transition metals' the worst, and 18 bindings with a vacancy by 0.07 eV and up to 0.2, and all three heats at saturation were 0.3 to 0.7 eV too high."}, "notes": ["One atom of Ru took the place of one of Pt in a supercell of 48 atoms that repeats every 9.7 Å, and the atoms were relaxed in the fixed cell.", "No site between the atoms was calculated. Each relaxation kept its starting symmetry, so a lower form with less would have been missed. Zero-point motion and the entropy of vibrations are left out.", "The values leave out spin–orbit coupling."], "caution": "Some of these results are doubtful; see the notes after them.", "structure": {"cell": {"a": 3.94}, "sites": [["Pt", "4a", 0, 0, 0]], "relaxed_in": "r²SCAN", "starting_structure": "a measured one from the Crystallography Open Database"}, "values": {"replaces": "Pt", "heat_of_solution_from_its_element_eV": -0.03, "heat_of_solution_at_saturation_eV": 0.05, "change_of_volume_Å3_per_solute_atom": -0.8, "solute_moment_μB": 1.6, "strongest_binding_with_a_neighbouring_vacancy_eV": -0.09}, "ground_state": {"method": "r²SCAN", "program": "dft", "energy_above_hull_meV_per_atom": 0, "magnetic_order": "none"}, "notes_on_the_results": {"notes": ["Its heat of solution is −0.03 eV, counted from hcp Ru (space group P6_3/mmc). At saturation the heat is 0.05 eV, with a chemical potential, counted from the element at 0 K, of −0.08 eV for Ru, in equilibrium with solid RuPt₈ from Alexandria. That heat depends on how stable solid RuPt₈ really is, for which only a predicted structure was used. The higher that is, the less dissolves.", "Relaxing moves the nearest atoms: 12 Pt by 0.03 Å inwards on average. By the cell's stress and the host's bulk modulus, each atom of Ru would shrink the crystal by 0.8 Å³, or 5% of a mean atom's volume. The Ru has a moment of 1.65 μB. A real solute's may fluctuate or be screened, which this calculation can't show, and its size and heat depend on it. The cell has a net moment of 9.06 μB, along the solute's. The host's largest moments, up to 0.21 μB, are on 12 Pt at 2.8 Å and 2 Pt at 4.8 Å from the solute's site.", "Its binding energy with a vacancy of Pt at 2.79 Å is −0.09 eV, so they repel. There the Ru moves 0.04 Å towards the empty site. That is counted from the solute and the vacancy in cells of their own, with every cell corrected for its strain.", "With the vacancy, the cell has a net moment of 6.0 μB, which the real crystal may lack, and the binding energy is that of this magnetic state.", "The remaining notes are on the crystal's structure and ground state.", "Learned potentials relaxed some other structures of this formula and put them higher, and DFT didn't calculate them, so one may still be lower."]}, "run_times": {"this_property": ["Choice of a supercell: 4 s on 16 vCPUs (AMD EPYC).", "r²SCAN single point, 3 runs (1 atom, 10,080 k-points): 39 to 46 s each on 4 vCPUs (AMD EPYC), summing to 2.1 min.", "r²SCAN single point, 6 runs: from 70 s (47 atoms, 3×3×3 k-mesh, spin-polarised) to 7.7 min (48 atoms, 210 k-points, spin-polarised) on 16 vCPUs (AMD EPYC), summing to 18 min.", "r²SCAN single point (47 atoms, 210 k-points, spin-polarised): 7.3 min on 32 vCPUs (AMD EPYC).", "r²SCAN relaxation in a fixed cell, 8 runs (3×3×3 k-mesh): from 29 s (48 atoms, 4 steps) to 3.1 min (47 atoms, spin-polarised, 4 steps) on 16 vCPUs (AMD EPYC), summing to 10 min.", "Together these used 12 vCPU-hours.", "Its runs, timed or not, include those on the perfect crystal, but not any shared ones behind its elements' energies and its competing phases."]}}